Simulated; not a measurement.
{"formula": "MoTe2", "space_group": "P2_1/m", "property": "dilute substitutional solute", "of": {"solute": "Sn"}, "method": {"name": "r²SCAN+rVV10 supercell, relaxed in a fixed cell and corrected for its strain", "program": "dft", "known_error": "In pure non-magnetic metals, plain r²SCAN missed 22 measured heats of solution by 0.13 eV on average and up to 0.5, 32 changes of volume by 0.6 Å³ and up to 3.8, with transition metals' the worst, and 18 bindings with a vacancy by 0.07 eV and up to 0.2, and all three heats at saturation were 0.3 to 0.7 eV too high; no compound was checked."}, "notes": ["One atom of Sn took the place of one of Te or Mo in a supercell of 48 atoms that repeats every 9.4 Å, and the atoms were relaxed in the fixed cell. Each of six unlike sites was calculated.", "An element's sites are numbered in the order in which the structure lists them.", "The values leave out spin–orbit coupling."], "values": {"replaces": "Te", "site": ["Te", "2e", 0.5614, 0.25, 0.3976], "heat_of_solution_from_its_element_eV": 0.54, "chemical_potential_of_the_replaced_atom_for_that_heat_from_its_element_eV": -0.29, "heat_of_solution_at_saturation_eV": 0.82, "change_of_volume_Å3_per_solute_atom": 4.2}, "structure": {"cell": {"a": 6.321, "b": 3.493, "c": 14.178, "beta": 92.65}, "sites": [["Mo", "2e", 0.1791, 0.25, 0.4929], ["Mo", "2e", 0.6807, 0.25, 0.0074], ["Te", "2e", 0.0838, 0.25, 0.1022], ["Te", "2e", 0.4078, 0.25, 0.8549], ["Te", "2e", 0.5614, 0.25, 0.3976], ["Te", "2e", 0.9356, 0.25, 0.645]], "relaxed_in": "r²SCAN+rVV10", "starting_structure": "a calculated one from the Materials Project"}, "ground_state": {"method": "r²SCAN+rVV10", "program": "dft", "energy_above_hull_meV_per_atom": 15, "magnetic_order": "none"}, "notes_on_the_results": {"notes": ["Its heat of solution on Te3 is 0.54 eV, counted from grey Sn (space group Fd-3m). That is for the growth of the host that favours the solute most, with a chemical potential, counted from the element at 0 K, of −0.29 eV for Te, in equilibrium with solid Mo₃Te₄ from the Materials Project. The heat would be 0.55 eV on Te1, 1.36 eV on Te4, 1.40 eV on Te2, 1.50 eV on Mo1 and 1.53 eV on Mo2, in the growth that favours each. So those differences needn't be site preferences. The Sn prefers the site of Te3 to that of Mo1 by 1.54 eV where the host is grown poorest in Te, and the site of Te3 to that of Mo1 by 0.66 eV where it is poorest in Mo. At saturation the heat on Te3 is 0.82 eV, with chemical potentials, counted from the elements at 0 K, of −0.27 eV for Sn and −0.29 eV for Te, in equilibrium with solid Mo₃Te₄ from the Materials Project and solid SnTe from the Materials Project. The higher the heat at saturation, the less dissolves. r²SCAN+rVV10 puts grey tin about 0.1 eV too low beside the metal, which raises a heat that is counted from it.", "With the Sn on Te3, relaxing moves the nearest atoms: 3 Mo by 0.07 Å outwards on average. The Sn ends 0.27 Å off the site, and as nearest neighbours has 3 Mo at 2.72 to 2.80 Å and 2 Te at 3.16 Å. By the cell's stress and the host's bulk modulus, each atom of Sn would swell the crystal by 4.2 Å³, or 16% of a mean atom's volume. This state has no moments, and no run started with one on the solute.", "On Te1 the Sn would change the volume by +4.3 Å³, and has 3 Mo at 2.71 to 2.80 Å and 2 Te at 3.15 Å. On Te4 it would change the volume by −3.0 Å³, and has 3 Mo at 2.82 to 2.86 Å. On Te2 it would change the volume by −2.7 Å³, and has 3 Mo at 2.83 Å. On Mo1 it would change the volume by +7.2 Å³, and has 6 Te at 2.88 to 3.17 Å and 2 Mo at 2.96 Å.", "No site between the atoms was calculated. Each cell was relaxed again after the Sn had been pushed 0.3 Å off its place, so that no symmetry could hold it. That gained no more than 0.02 eV. A lower form may still have been missed. Zero-point motion and the entropy of vibrations are left out.", "The remaining notes are on the crystal's structure and ground state.", "The crystal lies 15 meV per atom above another structure of this formula, a measured one (COD 9009147) in space group P6_3/mmc."]}, "run_times": {"this_property": ["Choice of a supercell: 3 s on 16 vCPUs (Intel Xeon).", "r²SCAN+rVV10 single point (12 atoms, 480 k-points): 21 s on 16 vCPUs (AMD EPYC).", "r²SCAN+rVV10 single point, 16 runs: from 19 s (12 atoms, 480 k-points) to 2.1 min (48 atoms, 120 k-points) on 16 vCPUs (AMD EPYC), summing to 22 min.", "r²SCAN+rVV10 relaxation in a fixed cell, 18 runs (48 atoms, 16 k-points): from 42 s (5 steps) to 1.9 min (9 steps) on 16 vCPUs (AMD EPYC), summing to 20 min.", "Together these used 11 vCPU-hours.", "Its runs, timed or not, include those on the perfect crystal, but not any shared ones behind its elements' energies and its competing phases."]}}